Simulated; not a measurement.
{"material": "amorphous SiO₂/largely crystalline HfO₂ with an oxide layer of 75% Li and 25% Mo", "family": "dipole layers between amorphous silica and largely crystalline hafnia", "design": {"dopant": "Mo", "codopant": "Li", "share": 75}, "added_cations_1e14_per_cm2": {"Li": 5.44, "Mo": 1.81}, "method": "Learned potentials made this structure. NEP89 quenched the two films, and PET-MAD relaxed them, and then, with every mass set to 25 u, melted the middle of the stack at 5000 K, held it at 3200 K for 4.5 ps, cooled it to 1400 K in 9 ps and then to 100 K, and relaxed it. r²SCAN at 500 eV (PAW, Γ point, dipole correction) then relaxed it for up to 12 steps, towards 0.12 eV/Å. Atoms tagged 0 stayed where the potentials put them, and those tagged 2 moved as one body. The undoped stacks' and crystalline oxides' values were calculated beforehand in the DFT code, with the same PAW files. A threshold shift is the vacuum step of a blank, which is the same stack with a layer of HfO₂, less this stack's.", "check_against_measurements": "This method missed its check: for six elements, differences between mean shifts were 0.32 V off, where 0.25 was allowed and predicting no change gives 0.44. That supports a large change's direction, and not its size. The other quantities are unchecked. No measured shift was compared for Li. No measured shift was compared for Mo.", "limits": "There is no silicon channel, gate metal or fixed charge, and the layer was put at the interface by hand. The potentials have no explicit long-range electrostatics. PET-MAD's energies favour large dipoles more than r²SCAN's do, so it probably exaggerates differences between layers. The slab's free faces can set its gap. The melt's height is fixed by an assumed volume for each oxide, which the added thickness mostly repeats.", "note": "This is one small glass. Its step scatters from glass to glass by 0.6 to 1.2 V, depending on the layer, so only the mean of many is a prediction. A state's shares are as the DFT code divides it among the atoms, and another division would give other shares.", "zero_of_the_shifts": "The blank only adds HfO₂ to HfO₂, which should shift nothing, yet its vacuum step lies 0.26 ± 0.05 V from that of the stack with no layer, for an unknown cause. So the zero of these shifts is unsure by about that much, and those from the blank were mostly more negative than the measured ones.", "threshold_shift_of_all_cells_V": {"mean": -0.818, "standard_error": 0.082, "cells": 128, "mean_from_the_stack_with_no_layer": -0.553}, "r2SCAN": {"vacuum_step_hafnia_less_silica_eV": -1.147, "slab_gap_eV": 2.806, "highest_filled_state_shares": {"O": 0.95, "Si": 0.0, "Hf": 0.05, "Mo": 0.0, "Li": 0.0}, "lowest_empty_state_shares": {"O": 0.38, "Si": 0.0, "Hf": 0.05, "Mo": 0.56, "Li": 0.01}, "threshold_shift_V": -0.373, "largest_force_left_eV_per_angstrom": 0.092, "dopants": {"Li": {"effective_coordination_number": 2.91, "oxygen_bond_angstrom": 1.929, "share_of_its_oxygens_on_Si": 0.41, "share_of_its_oxygens_on_Hf": 0.59}, "Mo": {"effective_coordination_number": 4.09, "oxygen_bond_angstrom": 1.798, "share_of_its_oxygens_on_Si": 0.22, "share_of_its_oxygens_on_Hf": 0.56}}, "Si_O_Si_bridges": 43, "oxygens_on_one_Si": 10, "O_O_bonds": 0}, "structure_from_the_learned_potentials": {"cell_angstrom": [10.5, 10.5, 29.0], "elements": "O Si O Si O O O Si O O Si Si O O Si Si O Si O Si O O O O O O Si O O Si Si O Si O O O O O O O O O Si O Si Si Si Si O O O O O O O O Si Si O O O O Si Si O O Si O O O O Si O O Hf O Hf O O O O O O O Hf Hf O Hf O O O O O O O O O O O Hf O Hf O O O Hf Hf O Hf O Hf O O O O Hf O O O O O Hf Hf Hf O Hf O Hf O O O O O Hf Hf O Hf Hf Hf O Hf O Hf O Mo Mo O O O Li Li O Li Li Li O O O O Li O", "tags": "10011010111001110001011000111001110010000001100101111000100010110011111012112111111111122212211122222221211122212221212122211111222121122221112211111111111111111", "positions_angstrom": [[7.031, 2.07, 12.203], [8.084, 5.656, 6.865], [2.458, 1.23, 8.061], [1.232, 3.801, 13.744], [4.2, 6.429, 10.256], [4.621, 7.228, 5.77], [2.294, 2.909, 10.165], [8.967, 0.831, 7.449], [3.347, 0.496, 11.226], [5.889, 8.298, 10.799], [0.511, 5.984, 11.831], [7.81, 8.662, 7.066], [7.625, 8.585, 8.699], [8.085, 6.519, 10.918], [9.358, 7.431, 14.014], [6.668, 9.289, 9.852], [8.011, 5.58, 8.493], [2.859, 3.557, 6.032], [8.404, 7.239, 6.538], [8.926, 4.647, 14.599], [5.014, 1.647, 7.508], [1.095, 10.173, 13.247], [8.025, 5.048, 13.302], [6.356, 9.006, 6.434], [0.539, 3.223, 8.229], [4.599, 8.04, 8.233], [6.108, 2.974, 11.246], [10.031, 4.933, 10.935], [5.835, 6.297, 12.4], [5.016, 5.669, 6.184], [3.93, 6.607, 8.66], [7.454, 10.334, 10.856], [1.23, 7.38, 9.466], [1.401, 5.153, 12.865], [9.648, 1.973, 6.5], [4.716, 5.544, 7.762], [0.505, 0.866, 10.917], [10.43, 6.488, 9.217], [6.643, 5.344, 6.1], [5.637, 10.237, 9.023], [2.336, 6.854, 8.417], [2.965, 3.714, 7.643], [6.07, 1.26, 8.655], [6.895, 4.344, 11.044], [4.845, 7.285, 11.515], [10.417, 3.417, 6.711], [4.815, 8.59, 6.704], [10.435, 10.49, 12.238], [9.85, 0.458, 8.744], [9.88, 9.327, 11.177], [9.064, 0.587, 12.901], [10.181, 3.696, 14.217], [1.529, 6.944, 11.003], [3.967, 4.629, 5.437], [7.546, 1.38, 8.007], [0.984, 8.976, 9.309], [7.522, 0.542, 12.324], [3.644, 0.997, 6.919], [3.87, 9.921, 6.489], [9.304, 4.615, 6.48], [4.611, 3.2, 11.815], [1.226, 3.705, 5.728], [9.052, 5.842, 9.787], [7.229, 5.609, 11.986], [8.76, 9.914, 6.661], [3.258, 1.998, 5.672], [0.042, 10.131, 9.904], [6.572, 10.376, 13.435], [5.935, 2.309, 9.82], [1.078, 5.471, 17.012], [1.45, 2.615, 12.66], [2.073, 2.758, 8.596], [9.579, 4.866, 18.67], [3.101, 9.031, 21.741], [8.195, 3.453, 17.746], [9.879, 7.761, 17.784], [1.348, 7.917, 22.027], [8.567, 10.324, 19.283], [1.471, 7.796, 19.679], [2.018, 8.465, 17.124], [4.937, 8.67, 15.749], [6.834, 4.698, 18.419], [4.992, 2.148, 19.85], [1.099, 10.295, 20.152], [3.245, 5.981, 19.497], [0.71, 7.311, 16.179], [3.418, 10.063, 18.64], [10.099, 0.004, 23.13], [8.348, 4.102, 23.556], [4.847, 4.101, 23.563], [4.714, 7.624, 19.783], [8.35, 1.296, 23.505], [1.351, 9.356, 23.553], [4.83, 5.032, 19.964], [6.861, 2.018, 17.671], [10.232, 8.496, 14.868], [10.098, 9.032, 21.74], [8.347, 9.354, 23.555], [4.848, 6.544, 23.506], [3.1, 5.251, 23.132], [10.096, 1.254, 21.545], [3.101, 0.001, 23.132], [1.346, 6.545, 23.498], [10.086, 2.485, 17.786], [1.345, 1.297, 23.502], [10.094, 1.165, 19.411], [10.172, 6.555, 19.438], [1.33, 5.288, 19.82], [6.599, 0.002, 23.132], [3.101, 3.782, 21.741], [8.347, 2.666, 22.03], [1.268, 2.442, 19.846], [6.595, 3.782, 21.742], [3.1, 1.255, 21.55], [4.849, 9.352, 23.559], [0.963, 3.855, 18.459], [6.593, 6.505, 21.55], [7.91, 9.543, 16.256], [6.596, 9.033, 21.74], [6.53, 7.439, 17.787], [10.098, 6.504, 21.545], [8.347, 7.917, 22.029], [6.597, 5.25, 23.134], [8.033, 8.824, 18.092], [0.582, 0.048, 17.765], [6.675, 9.08, 14.859], [3.873, 6.55, 17.587], [4.741, 8.49, 17.762], [1.351, 4.103, 23.555], [3.1, 6.505, 21.548], [4.852, 1.295, 23.508], [6.123, 9.824, 18.51], [8.35, 6.543, 23.499], [2.909, 5.194, 16.27], [6.394, 6.247, 19.479], [10.1, 3.78, 21.74], [4.849, 7.914, 22.031], [1.35, 2.666, 22.028], [10.1, 5.251, 23.129], [2.991, 4.094, 18.031], [6.626, 1.109, 19.385], [8.164, 4.03, 15.834], [4.848, 2.664, 22.032], [6.597, 1.256, 21.548], [1.721, 9.504, 18.692], [3.194, 1.984, 12.054], [3.884, 8.022, 12.534], [2.358, 6.742, 15.162], [8.371, 2.379, 19.843], [5.097, 3.627, 18.73], [3.649, 7.843, 14.349], [9.585, 6.129, 15.048], [2.712, 9.46, 12.331], [0.548, 2.906, 10.877], [3.265, 1.437, 19.735], [3.646, 1.515, 13.616], [8.276, 7.401, 19.835], [7.81, 7.78, 13.9], [2.293, 3.813, 14.954], [0.329, 10.283, 14.921], [10.063, 7.004, 12.653]]}, "structure_after_r2SCAN": {"cell_angstrom": [10.5, 10.5, 29.0], "elements": "O Si O Si O O O Si O O Si Si O O Si Si O Si O Si O O O O O O Si O O Si Si O Si O O O O O O O O O Si O Si Si Si Si O O O O O O O O Si Si O O O O Si Si O O Si O O O O Si O O Hf O Hf O O O O O O O Hf Hf O Hf O O O O O O O O O O O Hf O Hf O O O Hf Hf O Hf O Hf O O O O Hf O O O O O Hf Hf Hf O Hf O Hf O O O O O Hf Hf O Hf Hf Hf O Hf O Hf O Mo Mo O O O Li Li O Li Li Li O O O O Li O", "tags": "10011010111001110001011000111001110010000001100101111000100010110011111012112111111111122212211122222221211122212221212122211111222121122221112211111111111111111", "positions_angstrom": [[7.011, 1.99, 12.248], [8.084, 5.656, 6.865], [2.458, 1.23, 8.061], [1.165, 3.665, 13.672], [4.178, 6.404, 10.254], [4.621, 7.228, 5.77], [2.267, 2.873, 10.168], [8.967, 0.831, 7.449], [3.264, 0.402, 11.047], [5.866, 8.256, 10.778], [0.504, 5.912, 11.824], [7.81, 8.662, 7.066], [7.625, 8.585, 8.699], [8.055, 6.435, 10.93], [9.292, 7.293, 14.042], [6.646, 9.267, 9.852], [8.011, 5.58, 8.493], [2.859, 3.557, 6.032], [8.404, 7.239, 6.538], [8.824, 4.489, 14.59], [5.014, 1.647, 7.508], [1.007, 9.994, 13.234], [7.93, 4.92, 13.301], [6.356, 9.006, 6.434], [0.539, 3.223, 8.229], [4.599, 8.04, 8.233], [6.057, 2.879, 11.304], [10.022, 4.889, 10.894], [5.8, 6.256, 12.402], [5.016, 5.669, 6.184], [3.93, 6.607, 8.66], [7.412, 10.286, 10.888], [1.231, 7.375, 9.479], [1.397, 5.016, 12.801], [9.648, 1.973, 6.5], [4.716, 5.544, 7.762], [0.426, 0.786, 10.956], [10.43, 6.488, 9.217], [6.643, 5.344, 6.1], [5.637, 10.237, 9.023], [2.336, 6.854, 8.417], [2.965, 3.714, 7.643], [6.07, 1.26, 8.655], [6.789, 4.272, 11.069], [4.828, 7.252, 11.513], [10.417, 3.417, 6.711], [4.815, 8.59, 6.704], [10.353, 10.355, 12.239], [9.85, 0.458, 8.744], [9.808, 9.235, 11.127], [8.999, 0.434, 12.944], [10.115, 3.607, 14.159], [1.509, 6.912, 11.018], [3.967, 4.629, 5.437], [7.546, 1.38, 8.007], [0.984, 8.976, 9.309], [7.455, 0.443, 12.378], [3.644, 0.997, 6.919], [3.87, 9.921, 6.489], [9.304, 4.615, 6.48], [4.561, 3.017, 11.915], [1.226, 3.705, 5.728], [9.053, 5.826, 9.79], [7.179, 5.534, 11.988], [8.76, 9.914, 6.661], [3.258, 1.998, 5.672], [-0.003, 10.088, 9.898], [6.478, 10.26, 13.458], [5.898, 2.257, 9.855], [0.852, 5.171, 16.983], [1.367, 2.478, 12.597], [2.073, 2.758, 8.596], [9.326, 4.517, 18.627], [2.812, 8.656, 21.728], [7.952, 3.128, 17.693], [9.655, 7.454, 17.799], [1.06, 7.541, 22.014], [8.304, 9.97, 19.245], [1.163, 7.465, 19.731], [1.998, 8.036, 17.293], [4.755, 8.378, 15.725], [6.588, 4.352, 18.4], [4.729, 1.791, 19.824], [0.86, 9.963, 20.224], [2.992, 5.609, 19.492], [0.573, 7.063, 16.257], [3.178, 9.787, 18.706], [9.811, -0.372, 23.116], [8.059, 3.726, 23.542], [4.558, 3.725, 23.55], [4.418, 7.266, 19.769], [8.062, 0.92, 23.491], [1.062, 8.98, 23.54], [4.562, 4.654, 19.959], [6.619, 1.685, 17.632], [10.166, 8.315, 14.946], [9.81, 8.656, 21.727], [8.059, 8.978, 23.542], [4.56, 6.169, 23.493], [2.812, 4.876, 23.118], [9.807, 0.879, 21.532], [2.812, -0.375, 23.119], [1.057, 6.17, 23.485], [9.822, 2.114, 17.762], [1.056, 0.921, 23.489], [9.817, 0.811, 19.399], [9.901, 6.205, 19.429], [1.06, 4.942, 19.791], [6.31, -0.374, 23.119], [2.813, 3.406, 21.728], [8.058, 2.29, 22.016], [0.968, 2.102, 19.833], [6.306, 3.407, 21.729], [2.812, 0.879, 21.536], [4.561, 8.977, 23.546], [0.697, 3.512, 18.431], [6.305, 6.13, 21.537], [7.657, 9.214, 16.238], [6.308, 8.658, 21.726], [6.248, 7.104, 17.784], [9.81, 6.128, 21.532], [8.059, 7.541, 22.016], [6.309, 4.875, 23.12], [7.753, 8.465, 18.067], [0.38, -0.337, 17.776], [6.474, 8.85, 14.791], [3.746, 6.13, 17.584], [4.434, 8.159, 17.724], [1.063, 3.728, 23.542], [2.811, 6.129, 21.535], [4.564, 0.92, 23.495], [5.851, 9.477, 18.483], [8.061, 6.167, 23.486], [2.706, 4.89, 16.281], [6.112, 5.902, 19.448], [9.811, 3.404, 21.727], [4.56, 7.539, 22.018], [1.062, 2.29, 22.015], [9.811, 4.876, 23.116], [2.71, 3.737, 18.006], [6.361, 0.764, 19.345], [8.064, 3.793, 15.793], [4.559, 2.289, 22.019], [6.309, 0.881, 21.535], [1.495, 9.188, 18.773], [3.105, 1.822, 11.98], [3.883, 7.983, 12.559], [2.18, 6.476, 15.193], [8.107, 2.018, 19.824], [4.851, 3.266, 18.704], [3.479, 7.569, 14.34], [9.434, 5.976, 15.071], [2.741, 9.457, 12.415], [0.492, 2.831, 10.847], [3.01, 1.089, 19.715], [3.454, 1.161, 13.505], [7.993, 7.036, 19.817], [7.759, 7.672, 13.839], [2.228, 3.57, 14.867], [0.257, 10.08, 14.907], [10.056, 6.879, 12.704]]}, "run_times": ["melt and quench of 2 cells with the learned potential PET-MAD, 64 runs (161 atoms): 2,026 to 5,312 s each on 4 vCPUs (AMD EPYC, Intel Xeon).", "r²SCAN relaxation, 128 runs (161 atoms): 101 to 1,311 s each on 16 vCPUs (AMD EPYC, Intel Xeon).", "HSE06 single point, 4 runs (161 atoms): 416 to 1,036 s each on 16 vCPUs (AMD EPYC, Intel Xeon)."]}